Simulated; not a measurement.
{"material": "amorphous SiO₂/largely crystalline HfO₂ with an oxide layer of Ca", "family": "dipole layers between amorphous silica and largely crystalline hafnia", "design": {"dopant": "Ca", "codopant": null, "share": 50}, "added_cations_1e14_per_cm2": {"Ca": 7.26}, "method": "Learned potentials made this structure. NEP89 quenched the two films, and PET-MAD relaxed them, and then, with every mass set to 25 u, melted the middle of the stack at 5000 K, held it at 3200 K for 4.5 ps, cooled it to 1400 K in 9 ps and then to 100 K, and relaxed it. r²SCAN at 500 eV (PAW, Γ point, dipole correction) then relaxed it for up to 12 steps, towards 0.12 eV/Å. Atoms tagged 0 stayed where the potentials put them, and those tagged 2 moved as one body. The undoped stacks' and crystalline oxides' values were calculated beforehand in the DFT code, with the same PAW files. A threshold shift is the vacuum step of a blank, which is the same stack with a layer of HfO₂, less this stack's.", "check_against_measurements": "This method missed its check: for six elements, differences between mean shifts were 0.32 V off, where 0.25 was allowed and predicting no change gives 0.44. That supports a large change's direction, and not its size. The other quantities are unchecked. No measured shift was compared for Ca.", "limits": "There is no silicon channel, gate metal or fixed charge, and the layer was put at the interface by hand. The potentials have no explicit long-range electrostatics. PET-MAD's energies favour large dipoles more than r²SCAN's do, so it probably exaggerates differences between layers. The slab's free faces can set its gap. The melt's height is fixed by an assumed volume for each oxide, which the added thickness mostly repeats.", "note": "This is one small glass. Its step scatters from glass to glass by 0.6 to 1.2 V, depending on the layer, so only the mean of many is a prediction. A state's shares are as the DFT code divides it among the atoms, and another division would give other shares.", "zero_of_the_shifts": "The blank only adds HfO₂ to HfO₂, which should shift nothing, yet its vacuum step lies 0.26 ± 0.05 V from that of the stack with no layer, for an unknown cause. So the zero of these shifts is unsure by about that much, and those from the blank were mostly more negative than the measured ones.", "threshold_shift_of_all_cells_V": {"mean": -0.842, "standard_error": 0.079, "cells": 128, "mean_from_the_stack_with_no_layer": -0.578}, "r2SCAN": {"vacuum_step_hafnia_less_silica_eV": -0.257, "slab_gap_eV": 4.113, "highest_filled_state_shares": {"Si": 0.01, "O": 0.94, "Hf": 0.03, "Ca": 0.01}, "lowest_empty_state_shares": {"Si": 0.16, "O": 0.67, "Hf": 0.01, "Ca": 0.16}, "threshold_shift_V": -1.223, "largest_force_left_eV_per_angstrom": 0.097, "dopants": {"Ca": {"effective_coordination_number": 4.36, "oxygen_bond_angstrom": 2.315, "share_of_its_oxygens_on_Si": 0.7, "share_of_its_oxygens_on_Hf": 0.5}}, "Si_O_Si_bridges": 39, "oxygens_on_one_Si": 18, "O_O_bonds": 0}, "structure_from_the_learned_potentials": {"cell_angstrom": [10.5, 10.5, 29.0], "elements": "Si O Si O O O O O O Si O O Si O O O Si O O O Si O O O Si O O O O O Si O Si Si Si Si Si Si O O O O O Si Si O O O Si O O Si O Si Si O O Si O Si O O O O Si O O O O O Si O O Hf O O O O O O O O Hf Hf O Hf O O Hf O O O O O O O O O Hf Hf Hf Hf Hf Hf Hf O Hf O O O O O Hf Hf Hf Hf O O O Hf O O O Hf O O O Hf O O O O O Hf Hf O O O O Hf O Hf O O Ca O O Ca O Ca O O Ca Ca Ca Ca O O Ca O", "tags": "0010100110000100011111110000010100001110001101101101011001100100011011102112212211121121212121122212121112211112112122112222112222121221121212211111111111111111", "positions_angstrom": [[4.132, 8.754, 6.113], [2.688, 8.373, 5.411], [1.397, 0.661, 12.217], [7.721, 10.191, 6.474], [7.128, 8.129, 16.092], [3.812, 10.216, 6.721], [1.936, 1.716, 6.232], [6.132, 3.969, 10.97], [2.544, 0.8, 13.403], [5.612, 3.394, 6.825], [0.353, 2.418, 8.321], [10.269, 0.332, 6.828], [8.254, 7.881, 8.649], [9.261, 2.853, 10.546], [8.756, 3.938, 8.084], [3.432, 5.638, 8.531], [9.342, 2.672, 8.915], [3.586, 3.307, 10.241], [2.799, 1.519, 16.006], [0.132, 1.607, 16.556], [8.64, 5.44, 13.465], [5.315, 3.438, 13.504], [8.491, 1.52, 12.876], [1.379, 6.33, 10.17], [0.407, 1.832, 6.783], [3.043, 1.366, 8.501], [9.001, 9.326, 8.631], [4.945, 4.82, 6.402], [0.233, 7.231, 5.733], [3.765, 9.765, 15.005], [9.237, 6.753, 6.171], [3.61, 7.766, 9.932], [8.638, 3.799, 6.457], [2.546, 6.866, 9.156], [3.883, 5.871, 6.976], [1.753, 7.31, 6.259], [2.531, 0.278, 15.001], [7.854, 1.169, 14.402], [5.066, 1.478, 10.227], [9.83, 2.774, 5.956], [2.514, 5.866, 6.081], [5.71, 3.415, 8.429], [0.538, 2.096, 12.291], [10.276, 0.092, 16.039], [7.04, 8.724, 6.255], [4.54, 5.594, 12.138], [2.451, 0.872, 10.956], [8.46, 1.379, 8.437], [5.26, 3.118, 9.949], [0.583, 9.834, 12.012], [4.424, 7.41, 7.001], [8.394, 7.135, 16.018], [5.634, 8.903, 5.451], [5.801, 4.536, 12.512], [9.473, 2.584, 12.179], [9.16, 6.843, 7.794], [8.917, 5.226, 5.744], [3.42, 1.647, 10.008], [7.986, 7.492, 10.163], [3.354, 1.25, 6.932], [6.888, 8.104, 7.777], [1.029, 5.225, 15.93], [7.098, 3.296, 6.16], [4.581, 2.198, 6.421], [8.854, 0.055, 7.587], [2.326, 6.635, 13.216], [7.704, 2.48, 15.332], [1.863, 7.658, 7.878], [8.335, 5.652, 15.119], [6.381, 0.573, 14.208], [3.998, 6.776, 13.291], [8.114, 7.74, 5.508], [9.201, 1.516, 23.534], [6.778, 1.497, 18.353], [8.518, 5.02, 19.873], [6.392, 1.514, 23.585], [9.202, 5.019, 23.532], [0.16, 1.364, 19.318], [1.462, 3.265, 21.773], [3.957, 8.515, 23.536], [5.342, 8.621, 19.717], [8.477, 6.649, 17.613], [1.572, 8.408, 18.202], [10.496, 10.263, 23.161], [8.934, 0.144, 15.138], [4.263, 3.282, 19.433], [3.952, 1.521, 23.53], [3.106, 6.788, 17.934], [7.829, 1.516, 22.062], [4.467, 6.332, 14.729], [3.993, 6.764, 21.576], [2.96, 3.368, 17.826], [9.208, 8.517, 23.535], [5.374, 4.955, 19.668], [2.789, 4.995, 19.873], [3.949, 5.019, 23.536], [6.391, 5.014, 23.586], [3.987, 3.272, 21.576], [0.967, 6.891, 14.884], [5.246, 6.766, 23.161], [6.736, 8.673, 18.145], [2.58, 5.017, 22.06], [9.46, 3.106, 19.487], [9.386, 6.858, 19.466], [4.375, 6.749, 19.5], [6.712, 3.266, 21.772], [10.499, 6.766, 23.157], [8.126, 1.488, 19.979], [8.042, 8.435, 19.792], [8.204, 3.056, 17.973], [0.098, 8.61, 19.688], [9.238, 3.264, 21.578], [1.866, 5.104, 17.875], [1.762, 1.706, 17.896], [7.829, 5.016, 22.061], [4.114, 10.284, 19.453], [9.241, 10.264, 21.577], [1.142, 5.016, 23.583], [1.909, 7.934, 16.18], [9.475, 10.25, 19.374], [1.142, 1.515, 23.589], [6.398, 8.517, 23.587], [6.715, 10.265, 21.769], [5.241, 3.266, 23.159], [4.699, 8.081, 12.644], [10.441, 9.704, 17.434], [6.717, 6.767, 21.775], [5.249, 10.264, 23.16], [1.465, 10.266, 21.773], [3.992, 10.262, 21.578], [9.771, 7.756, 15.502], [9.242, 6.767, 21.575], [2.846, 1.607, 19.824], [2.584, 8.517, 22.061], [2.578, 1.516, 22.062], [5.389, 1.497, 19.801], [0.584, 6.506, 18.528], [1.468, 6.768, 21.767], [5.698, 6.931, 17.917], [10.492, 3.264, 23.162], [1.022, 10.168, 15.084], [7.833, 8.516, 22.062], [1.148, 8.514, 23.584], [2.831, 8.487, 19.904], [6.832, 4.944, 17.995], [2.565, 10.253, 18.058], [9.801, 6.49, 13.062], [5.226, 2.349, 15.398], [5.556, 2.978, 17.681], [10.326, 7.847, 11.254], [7.147, 5.458, 12.779], [9.33, 3.963, 13.088], [2.28, 4.906, 11.56], [4.366, 7.91, 16.144], [4.746, 10.226, 13.058], [5.589, 7.364, 10.663], [0.414, 3.711, 18.254], [5.48, 10.302, 17.814], [9.555, 3.548, 16.113], [8.006, 10.362, 17.992]]}, "structure_after_r2SCAN": {"cell_angstrom": [10.5, 10.5, 29.0], "elements": "Si O Si O O O O O O Si O O Si O O O Si O O O Si O O O Si O O O O O Si O Si Si Si Si Si Si O O O O O Si Si O O O Si O O Si O Si Si O O Si O Si O O O O Si O O O O O Si O O Hf O O O O O O O O Hf Hf O Hf O O Hf O O O O O O O O O Hf Hf Hf Hf Hf Hf Hf O Hf O O O O O Hf Hf Hf Hf O O O Hf O O O Hf O O O Hf O O O O O Hf Hf O O O O Hf O Hf O O Ca O O Ca O Ca O O Ca Ca Ca Ca O O Ca O", "tags": "0010100110000100011111110000010100001110001101101101011001100100011011102112212211121121212121122212121112211112112122112222112222121221121212211111111111111111", "positions_angstrom": [[4.132, 8.754, 6.113], [2.688, 8.373, 5.411], [1.511, 0.491, 12.096], [7.721, 10.191, 6.474], [7.475, 8.08, 15.696], [3.812, 10.216, 6.721], [1.936, 1.716, 6.232], [6.352, 3.72, 10.915], [2.781, 0.682, 13.136], [5.612, 3.394, 6.825], [0.353, 2.418, 8.321], [10.269, 0.332, 6.828], [8.254, 7.881, 8.649], [9.328, 2.813, 10.543], [8.756, 3.938, 8.084], [3.432, 5.638, 8.531], [9.342, 2.672, 8.915], [3.698, 3.195, 10.299], [3.116, 1.384, 15.679], [0.474, 1.418, 16.258], [8.895, 5.282, 13.313], [5.619, 3.305, 13.451], [8.625, 1.379, 12.816], [1.389, 6.284, 10.126], [0.407, 1.832, 6.783], [3.043, 1.366, 8.501], [9.001, 9.326, 8.631], [4.945, 4.82, 6.402], [0.233, 7.231, 5.733], [4.075, 9.634, 14.659], [9.237, 6.753, 6.171], [3.615, 7.769, 9.904], [8.638, 3.799, 6.457], [2.546, 6.866, 9.156], [3.883, 5.871, 6.976], [1.753, 7.31, 6.259], [2.836, 0.124, 14.707], [8.069, 0.819, 14.313], [5.128, 1.337, 10.151], [9.83, 2.774, 5.956], [2.514, 5.866, 6.081], [5.71, 3.415, 8.429], [0.662, 1.926, 12.198], [10.625, -0.106, 15.774], [7.04, 8.724, 6.255], [4.803, 5.423, 11.964], [2.452, 0.682, 10.765], [8.46, 1.379, 8.437], [5.355, 2.984, 9.941], [0.668, 9.679, 11.941], [4.424, 7.41, 7.001], [8.747, 7.106, 15.695], [5.634, 8.903, 5.451], [6.056, 4.383, 12.421], [9.612, 2.431, 12.139], [9.16, 6.843, 7.794], [8.917, 5.226, 5.744], [3.478, 1.553, 9.993], [7.994, 7.451, 10.142], [3.354, 1.25, 6.932], [6.888, 8.104, 7.777], [1.427, 5.098, 15.59], [7.098, 3.296, 6.16], [4.581, 2.198, 6.421], [8.854, 0.055, 7.587], [2.657, 6.553, 12.983], [7.886, 1.964, 15.458], [1.863, 7.658, 7.878], [8.622, 5.557, 14.947], [6.617, 0.26, 13.997], [4.321, 6.649, 13.077], [8.114, 7.74, 5.508], [9.731, 1.445, 23.164], [7.336, 1.471, 17.839], [9.038, 4.956, 19.501], [6.922, 1.443, 23.214], [9.732, 4.948, 23.161], [0.647, 1.26, 18.993], [1.992, 3.194, 21.402], [4.487, 8.444, 23.165], [5.858, 8.577, 19.349], [8.874, 6.777, 17.316], [2.061, 8.307, 17.915], [11.026, 10.192, 22.79], [9.283, -0.141, 14.864], [4.782, 3.21, 19.046], [4.482, 1.45, 23.16], [3.579, 6.701, 17.58], [8.359, 1.445, 21.691], [4.807, 6.215, 14.503], [4.523, 6.693, 21.205], [3.463, 3.276, 17.417], [9.737, 8.446, 23.164], [5.875, 4.891, 19.312], [3.292, 4.91, 19.486], [4.479, 4.948, 23.165], [6.921, 4.943, 23.215], [4.516, 3.201, 21.205], [1.351, 6.8, 14.63], [5.776, 6.694, 22.791], [7.228, 8.605, 17.812], [3.11, 4.946, 21.689], [9.96, 3.034, 19.136], [9.884, 6.806, 19.128], [4.861, 6.675, 19.136], [7.242, 3.195, 21.401], [11.028, 6.694, 22.786], [8.623, 1.439, 19.569], [8.548, 8.396, 19.468], [8.721, 3.07, 17.615], [0.614, 8.517, 19.4], [9.768, 3.193, 21.207], [2.365, 5.01, 17.5], [2.198, 1.643, 17.593], [8.358, 4.945, 21.69], [4.644, 10.235, 19.056], [9.771, 10.193, 21.207], [1.672, 4.945, 23.212], [2.309, 7.824, 15.887], [9.955, 10.153, 19.043], [1.671, 1.444, 23.218], [6.928, 8.446, 23.216], [7.245, 10.194, 21.399], [5.771, 3.195, 22.788], [5.028, 7.926, 12.395], [10.866, 9.511, 17.146], [7.247, 6.696, 21.404], [5.779, 10.193, 22.789], [1.995, 10.195, 21.402], [4.521, 10.191, 21.208], [10.117, 7.658, 15.106], [9.771, 6.696, 21.204], [3.351, 1.551, 19.442], [3.114, 8.446, 21.691], [3.108, 1.445, 21.691], [5.911, 1.42, 19.328], [1.042, 6.379, 18.17], [1.998, 6.696, 21.397], [6.164, 6.871, 17.57], [11.022, 3.193, 22.791], [1.348, 9.988, 14.783], [8.363, 8.445, 21.692], [1.678, 8.443, 23.214], [3.36, 8.388, 19.549], [7.305, 4.906, 17.624], [3.024, 10.158, 17.728], [10.069, 6.236, 12.785], [5.412, 2.102, 15.268], [6.036, 2.978, 17.326], [10.336, 7.773, 11.157], [7.419, 5.285, 12.62], [9.529, 3.749, 13.143], [2.369, 4.87, 11.477], [4.874, 7.888, 15.833], [5.025, 10.087, 12.72], [5.641, 7.168, 10.393], [0.952, 3.554, 17.895], [5.95, 10.219, 17.375], [9.95, 3.327, 15.747], [8.502, 10.273, 17.629]]}, "run_times": ["melt and quench of 2 cells with the learned potential PET-MAD, 64 runs (160 atoms): 2,224 to 5,007 s each on 4 vCPUs (AMD EPYC, Intel Xeon).", "r²SCAN relaxation, 128 runs (160 atoms): 94 to 841 s each on 16 vCPUs (AMD EPYC, Intel Xeon).", "HSE06 single point, 4 runs (160 atoms): 440 to 697 s each on 16 vCPUs (AMD EPYC, Intel Xeon)."]}